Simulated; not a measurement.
{"formula": "Rb2NiMnS4", "space_group": "Fddd", "property": "orbital make-up of the electronic states", "method": {"name": "r²SCAN+rVV10, with Löwdin's projections of the states", "program": "our DFT code", "known_error": "In our tests on 61 crystals, our DFT code and VASP agreed within 0.05 eV on a centre and 1 point on a share nine times in ten, but another choice of orbitals often changes a share by 10 to 60% of itself, and typically moves a centre by 0.1 eV, or by 0.3 for an early metal's d and 0.7 for a metal's p."}, "notes": ["Our DFT code projects the states on free atoms' orbitals, made orthogonal by Löwdin's method, and our own script averages over energy, so counts and shares are approximate.", "A shell's centre is the mean energy of the middle 80% of its filled states, over all its element's atoms, and its marks are the means around their 10% and 90% points. Its count includes its share of the bonds, so a formally empty shell has one too.", "Energies are from the Fermi level, and states are counted down to −12 eV, or −17 for Rb 4p and S 3p. A shell may have gaps between its marks, so its centre is a mean and needn't be a level. Weight in a distant band can pull a mark far out, and the centre too.", "Densities of states are of both spins, and are converged to about 5%, except beside narrow peaks and in dips. Those at the Fermi level are averaged over about 0.1 eV, so beside a steep edge they take in its tail.", "The empty d shell of Rb isn't projected on, though those of Ca, Sr and Ba are. So the other atoms' figures take in part of that weight, and can read up to about a fifth higher than they would beside one of those three.", "The rest of the states lies in shells that aren't named, such as most elements' outer s, or in no orbital, as between the atoms. Most metals' empty p shells aren't projected on, so their neighbours' counts and shares take in part of that weight.", "These states are calculated without spin–orbit coupling, which would split Rb 4p.", "The remaining notes are on the crystal's structure and ground state.", "Without a U, r²SCAN+rVV10 can turn an insulating sulfide or selenide with moments into a metal, as r²SCAN did GaV₄S₈ in our tests, though most such metals had no gap in HSE06 either.", "r²SCAN+rVV10 can give a metal moments that are too large, or that the real one lacks, and can choose the wrong order."], "values": {"filled_shells": {"Rb 4p": {"electrons_per_atom": 6.0, "centre_eV": -10.83, "lower_mark_eV": -11.0, "upper_mark_eV": -10.7}, "Ni 3d": {"electrons_per_atom": 8.5, "centre_eV": -2.62, "lower_mark_eV": -4.3, "upper_mark_eV": -0.6}, "Mn 3d": {"electrons_per_atom": 5.4, "centre_eV": -3.0, "lower_mark_eV": -4.5, "upper_mark_eV": -0.7}, "S 3p": {"electrons_per_atom": 4.8, "centre_eV": -2.91, "lower_mark_eV": -4.6, "upper_mark_eV": -0.7}}, "states_at_the_fermi_level_per_eV_per_atom": 0.35, "mean_states_per_eV_per_atom_in_ranges_from_the_fermi_level": {"−1.5 to 0 eV": 0.6, "−0.3 to 0 eV": 0.4, "0 to 0.3 eV": 0.28, "0 to 1.5 eV": 0.33}, "shares_at_the_fermi_level_percent": {"S 3p": 56, "Ni 3d": 20, "Mn 3d": 20, "the rest": 4}, "states_at_the_fermi_level_per_eV_per_atom_of_its_element": {"Ni 3d": 0.56, "Mn 3d": 0.55, "S 3p": 0.39}}, "structure": {"origin_choice": 2, "cell": {"a": 5.416, "b": 12.986, "c": 23.162}, "sites": [["Rb", "16g", 0.125, 0.125, 0.3027], ["Ni", "8a", 0.125, 0.125, 0.125], ["Mn", "8b", 0.125, 0.125, 0.625], ["S", "32h", 0.1223, 0.281, 0.8224]], "relaxed_in": "r²SCAN+rVV10", "starting_structure": "a calculated one from the Alexandria database"}, "ground_state": {"method": "r²SCAN+rVV10", "program": "our DFT code", "energy_above_hull_meV_per_atom": 54, "magnetic_order": "antiferromagnetic"}, "notes_on_the_results": {"notes": ["Within 1.5 eV of the Fermi level the density of states, per eV and atom and averaged over about 0.1 eV, is highest (1.06) at −0.50 eV. It stays above half of that from −1.08 to −0.23 eV. Within 1.5 eV of the Fermi level it is lowest (0.011) at the upper end of that range."]}, "run_times": {"this_property": ["Our DFT code, r²SCAN+rVV10 single point with density of states (16 atoms, 7×7×7 k-mesh, 14×14×14 k-mesh for the density of states, spin-polarised): 20 min on 16 vCPUs (Intel Xeon)."]}}